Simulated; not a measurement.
{"formula": "Na(H3PO4)(HSO4)", "space_group": "P2_1", "property": "Seebeck coefficient against doping and temperature", "of": {"carriers": "electrons"}, "method": {"name": "Boltzmann equation at a constant relaxation time, on HSE06's bands with spin–orbit coupling, as our own script fitted them to its levels and r²SCAN's", "program": "The DFT code and BoltzTraP2 26.3.1", "known_error": "In our only tests with gaps over 1 eV in r²SCAN, on three oxides and TiCoSb, whose gaps reach 2.2 eV, it fell short of all 14 measured coefficients, typically by a third. Our checks add no k-points between the lines that a note describes, so a value can occasionally be off by several times what they show, above all where many bands cross near an edge, as in a supercell."}, "notes": ["Each mass is that of one parabolic band with as many electrons and the same conductivity or Seebeck coefficient.", "The values without an axis are for grains of all orientations side by side. In so low a symmetry the axes are the conductivity's principal ones, which are found anew at each doping and temperature.", "While one sign of carrier conducts, the coefficient depends on how the relaxation time changes with energy, and not on its length. The second set of values has scattering in proportion to the density of states, which in doped crystals missed measurements by more, nearly always falling short, and sometimes had the wrong sign.", "The highest power factor is sought among the dopings of 10¹⁷ to 10²¹ per cm³ that give the coefficient the carriers' own sign, and leave the Fermi level within 0.5 eV of the gap.", "Doping only moves the Fermi level in the static crystal's bands, which is crude at 10²¹ per cm³. Phonon drag and polarons are left out, and whether the crystal can be so doped or so heated isn't calculated.", "The remaining notes are on the crystal's structure and ground state.", "The gap in r²SCAN+rVV10 is typically 20 to 30% too narrow, by our tests."], "caution": "Some of these results are doubtful; see the notes after them.", "values": {"net_doping_per_cm3": [1e+18, 1e+19, 1e+20, 1e+21], "seebeck_coefficient_microvolt_per_K": {"300 K": [-410, -219, -72, null], "600 K": [-500, -304, -129, null], "900 K": [-553, -356, -171, null]}, "seebeck_coefficient_with_scattering_by_density_of_states_microvolt_per_K": {"300 K": [-367, -179, -48, null], "600 K": [-454, -260, -94, null], "900 K": [-506, -310, -130, null]}, "seebeck_coefficient_by_axis_microvolt_per_K": {"best conducting": {"300 K": [-410, -219, -72, null], "600 K": [-501, -305, -129, null], "900 K": [-554, -357, -172, null]}, "second": {"300 K": [-410, -219, -71, null], "600 K": [-500, -304, -128, null], "900 K": [-553, -356, -171, null]}, "third": {"300 K": [-410, -219, -71, null], "600 K": [-500, -304, -128, null], "900 K": [-553, -356, -170, null]}}, "conductivity_over_relaxation_time_1e18_per_ohm_m_s": {"300 K": [0.053, 0.53, 5.2, null], "600 K": [0.052, 0.52, 5.1, null], "900 K": [0.051, 0.51, 5.0, null]}, "conductivity_over_relaxation_time_by_axis_1e18_per_ohm_m_s": {"best conducting": {"300 K": [0.056, 0.56, 5.4, null], "600 K": [0.055, 0.55, 5.4, null], "900 K": [0.054, 0.54, 5.3, null]}, "second": {"300 K": [0.053, 0.53, 5.2, null], "600 K": [0.052, 0.52, 5.1, null], "900 K": [0.051, 0.51, 5.0, null]}, "third": {"300 K": [0.051, 0.51, 4.9, null], "600 K": [0.05, 0.5, 4.9, null], "900 K": [0.049, 0.49, 4.8, null]}}, "fermi_level_above_the_conduction_band_bottom_eV": {"300 K": [-0.06, 0.01, 0.14, null], "600 K": [-0.17, -0.05, 0.13, null], "900 K": [-0.3, -0.12, 0.1, null]}, "conductivity_mass_in_electron_masses": {"300 K": [0.53, 0.53, 0.55, null], "600 K": [0.54, 0.54, 0.55, null], "900 K": [0.55, 0.55, 0.56, null]}, "seebeck_mass_in_electron_masses": {"300 K": [0.52, 0.52, 0.53, null], "600 K": [0.53, 0.53, 0.53, null], "900 K": [0.53, 0.53, 0.53, null]}, "highest_power_factor_over_relaxation_time_1e10_W_per_m_K2_s": {"300 K": 3.0, "600 K": 8.5, "900 K": 15}, "doping_at_that_power_factor_per_cm3": {"300 K": 3e+19, "600 K": 9e+19, "900 K": 2e+20}, "seebeck_coefficient_at_that_power_factor_microvolt_per_K": {"300 K": -132, "600 K": -134, "900 K": -134}, "gap_of_these_bands_eV": 7.85}, "structure": {"cell": {"a": 5.416, "b": 6.71, "c": 8.483, "beta": 96.43}, "sites": [["Na", "2a", 0.0133, 0, 0.4461], ["H", "2a", 0.0884, 0.6398, 0.927], ["H", "2a", 0.1552, 0.5504, 0.2476], ["H", "2a", 0.4325, 0.0427, 0.868], ["H", "2a", 0.4556, 0.516, 0.7761], ["P", "2a", 0.1235, 0.251, 0.8803], ["S", "2a", 0.4588, 0.2676, 0.3613], ["O", "2a", 0.0105, 0.6374, 0.2664], ["O", "2a", 0.0466, 0.7643, 0.9853], ["O", "2a", 0.1799, 0.4596, 0.8286], ["O", "2a", 0.2862, 0.2766, 0.4802], ["O", "2a", 0.2798, 0.7684, 0.5791], ["O", "2a", 0.3622, 0.1361, 0.9429], ["O", "2a", 0.3999, 0.0609, 0.2801], ["O", "2a", 0.3999, 0.4234, 0.2396]], "relaxed_in": "r²SCAN+rVV10", "starting_structure": "a calculated one from the Materials Project"}, "ground_state": {"method": "r²SCAN+rVV10", "program": "dft", "energy_above_hull_meV_per_atom": 0, "magnetic_order": "none"}, "notes_on_the_results": {"notes": ["The bands are r²SCAN's, corrected by a fit to HSE06's own levels at 36 k-points. Near the edges the fit misses a point that is left out of it by about 2 meV, on average.", "The bands have a gap of 7.85 eV, against a gap of 6.63 eV in r²SCAN with spin–orbit coupling.", "Within 0.3 eV of their bottom, the conduction bands have minima at Γ (one valley).", "The sums count the calculated bands' states within 1.2 eV of the band edges, with BoltzTraP2's limit on the Fermi function's argument (fd._FD_XMAX) set to 60. For the second set, our script finds the mean squared velocity at each energy in bins of 0.005 meV, on up to eight randomly shifted k-meshes.", "BoltzTraP2 interpolated the bands from 438 k-points that symmetry leaves distinct, and misses further points near the edges by about 1 meV. The crystal's lattice planes lie up to 8.4 Å apart, so each k-point near a band edge was put on a line of 12 across the zone, at right angles to those planes. As a check, the sums were repeated with lines of half as many, and with a Fourier series that is smoother from one line to the next, each time with other random shifts. That changes the given tables of Seebeck coefficients and conductivities by 2% or less, with a coefficient's size taken as at least 86 μV/K and at most 500.", "A null Seebeck coefficient at one doping is where the Fermi level would lie over 0.5 eV beyond the gap, which wasn't calculated."]}, "run_times": {"this_property": ["r²SCAN single point (30 atoms, 36 k-points): 22 s on 4 vCPUs (AMD EPYC).", "r²SCAN single point (30 atoms, 126 k-points): 18 s on 16 vCPUs (AMD EPYC).", "r²SCAN single point with band energies, 2 runs (30 atoms, 36 k-points): 14 s (bands at 21 k-points) and 25 s (bands at 95 k-points) on 16 vCPUs (AMD EPYC).", "r²SCAN+SOC single point with band energies, 4 runs (30 atoms, 36 k-points): from 21 s (bands at 6 k-points) to 1.8 min (bands at 42 k-points) on 16 vCPUs (Intel Xeon), summing to 4.5 min.", "Gaussian-process model of a hybrid's correction to the bands, 3 runs: 2 s each on 4 vCPUs (AMD EPYC), summing to 6 s.", "HSE06+SOC single point with band energies, 2 runs (30 atoms, 12 k-points, light settings): 5.5 min (bands at 18 k-points) and 5.6 min (bands at 12 k-points) on 16 vCPUs (Intel Xeon).", "r²SCAN+SOC single point with band energies, 3 runs (30 atoms, 36 k-points): from 2.0 min to 3.4 min (both of those: bands at 103 k-points) on 16 vCPUs (Intel Xeon), summing to 7.5 min.", "BoltzTraP2, band interpolation and Boltzmann transport, 3 runs (30 atoms, 24 bands): from 80 s (299 irreducible k-points) to 85 s (438 irreducible k-points) on 4 vCPUs (AMD EPYC), summing to 4.1 min.", "BoltzTraP2, band interpolation and search for valleys (30 atoms, 24 bands, 134 irreducible k-points): 5 s on 4 vCPUs (AMD EPYC).", "Together these used 6.7 vCPU-hours."]}}